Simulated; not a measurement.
{"formula": "BaSr5Te6", "space_group": "C2/m", "property": "Seebeck coefficient against doping and temperature", "of": {"carriers": "holes"}, "method": {"name": "Boltzmann equation at a constant relaxation time, on r²SCAN's bands with spin–orbit coupling and without rVV10", "program": "The DFT code and BoltzTraP2 26.3.1", "known_error": "In our only tests with gaps over 1 eV in r²SCAN, on three oxides and TiCoSb, whose gaps reach 2.2 eV, it fell short of all 14 measured coefficients, typically by a third."}, "notes": ["BoltzTraP2 interpolated the bands from 385 k-points that symmetry leaves distinct, and misses further points near the edges by about 3 meV.", "Each mass is that of one parabolic band with as many holes and the same conductivity or Seebeck coefficient.", "The values without an axis are for grains of all orientations side by side. In so low a symmetry the axes are the conductivity's principal ones, which are found anew at each doping and temperature.", "While one sign of carrier conducts, the coefficient depends on how the relaxation time changes with energy, and not on its length. The second set of values has scattering in proportion to the density of states, which in doped crystals missed measurements by more, nearly always falling short, and sometimes had the wrong sign.", "The highest power factor is sought among the dopings of 10¹⁷ to 10²¹ per cm³ that give the coefficient the carriers' own sign, and leave the Fermi level within 0.5 eV of the gap.", "Doping only moves the Fermi level in the static crystal's bands, which is crude at 10²¹ per cm³. Phonon drag and polarons are left out, and whether the crystal can be so doped or so heated isn't calculated.", "The remaining notes are on the crystal's structure and ground state.", "The gap in r²SCAN+rVV10 is typically 20 to 30% too narrow, by our tests.", "With spin–orbit coupling a gap in r²SCAN+rVV10 is usually too narrow, so it needn't be nearer the real one than the gap without."], "caution": "Some of these results are doubtful; see the notes after them.", "structure": {"cell": {"a": 8.24, "b": 14.271, "c": 8.238, "beta": 109.49}, "sites": [["Ba", "2a", 0, 0, 0], ["Sr", "2d", 0, 0.5, 0.5], ["Sr", "4g", 0, 0.3328, 0], ["Sr", "4h", 0, 0.1651, 0.5], ["Te", "4i", 0.2562, 0, 0.746], ["Te", "8j", 0.2446, 0.3296, 0.7455]], "relaxed_in": "r²SCAN+rVV10", "starting_structure": "a calculated one from the Alexandria database"}, "values": {"net_doping_per_cm3": [1e+18, 1e+19, 1e+20, 1e+21], "seebeck_coefficient_microvolt_per_K": {"300 K": [468, 274, 108, 30], "600 K": [563, 366, 181, 59], "900 K": [620, 423, 232, 83]}, "seebeck_coefficient_with_scattering_by_density_of_states_microvolt_per_K": {"300 K": [412, 221, 68, 5], "600 K": [504, 307, 127, 12], "900 K": [556, 359, 170, 24]}, "seebeck_coefficient_by_axis_microvolt_per_K": {"best conducting": {"300 K": [468, 274, 108, 31], "600 K": [563, 366, 182, 60], "900 K": [621, 423, 233, 83]}, "second": {"300 K": [468, 274, 108, 29], "600 K": [562, 365, 180, 59], "900 K": [620, 422, 232, 85]}, "third": {"300 K": [469, 274, 107, 30], "600 K": [563, 366, 181, 59], "900 K": [620, 422, 232, 83]}}, "conductivity_over_relaxation_time_1e18_per_ohm_m_s": {"300 K": [0.05, 0.5, 4.7, 34], "600 K": [0.046, 0.46, 4.4, 33], "900 K": [0.042, 0.42, 4.0, 31]}, "conductivity_over_relaxation_time_by_axis_1e18_per_ohm_m_s": {"best conducting": {"300 K": [0.051, 0.5, 4.7, 35], "600 K": [0.046, 0.46, 4.4, 34], "900 K": [0.042, 0.42, 4.1, 31]}, "second": {"300 K": [0.051, 0.5, 4.7, 33], "600 K": [0.046, 0.46, 4.4, 32], "900 K": [0.042, 0.42, 4.0, 30]}, "third": {"300 K": [0.05, 0.5, 4.7, 33], "600 K": [0.046, 0.46, 4.4, 32], "900 K": [0.042, 0.41, 4.0, 30]}}, "undoped_seebeck_coefficient_microvolt_per_K": {"900 K": -307}, "undoped_seebeck_coefficient_with_scattering_by_density_of_states_microvolt_per_K": {"900 K": -275}, "undoped_seebeck_coefficient_by_axis_microvolt_per_K": {"best conducting": {"900 K": -319}, "second": {"900 K": -312}, "third": {"900 K": -290}}, "undoped_conductivity_over_relaxation_time_1e18_per_ohm_m_s": {"900 K": 0.00011}, "undoped_conductivity_over_relaxation_time_by_axis_1e18_per_ohm_m_s": {"best conducting": {"900 K": 0.00011}, "second": {"900 K": 0.00011}, "third": {"900 K": 0.00011}}, "undoped_carriers_of_each_sign_per_cm3": {"900 K": 960000000000000.0}, "fermi_level_below_the_valence_band_top_eV": {"300 K": [-0.07, -0.01, 0.09, 0.35], "600 K": [-0.21, -0.09, 0.06, 0.34], "900 K": [-0.37, -0.19, 0.01, 0.32]}, "conductivity_mass_in_electron_masses": {"300 K": [0.56, 0.56, 0.6, 0.83], "600 K": [0.61, 0.61, 0.64, 0.86], "900 K": [0.67, 0.67, 0.7, 0.92]}, "seebeck_mass_in_electron_masses": {"300 K": [0.82, 0.83, 0.85, 1.0], "600 K": [0.85, 0.86, 0.87, 1.0], "900 K": [0.89, 0.89, 0.91, 0.97]}, "highest_power_factor_over_relaxation_time_1e10_W_per_m_K2_s": {"300 K": 5.6, "600 K": 15, "900 K": 26}, "doping_at_that_power_factor_per_cm3": {"300 K": 7e+19, "600 K": 2e+20, "900 K": 3e+20}, "seebeck_coefficient_at_that_power_factor_microvolt_per_K": {"300 K": 133, "600 K": 137, "900 K": 144}, "gap_of_these_bands_eV": 1.82}, "ground_state": {"method": "r²SCAN+rVV10", "program": "dft", "energy_above_hull_meV_per_atom": 7, "magnetic_order": "none"}, "notes_on_the_results": {"notes": ["The bands have a gap of 1.82 eV, against a gap of 2.08 eV without spin–orbit coupling.", "Within 0.3 eV of their top, the valence bands have maxima at Γ (one valley, shared by 2 bands).", "The undoped values hang on the gap, and the coefficient above all on the assumption that electrons and holes have the same relaxation time. At 900 K they hold only for a perfect crystal, since a real one's defects can outnumber so few carriers. At 900 K the coefficient can be tens of μV/K off, since the sums count no state over 18 kT from the Fermi level. At 300 and 600 K the gap is too wide for the sums to give them."]}, "run_times": {"this_property": ["r²SCAN single point, 2 runs (12 atoms): 11 s (3×3×3 k-mesh) and 26 s (100 k-points) on 4 vCPUs (AMD EPYC).", "r²SCAN single point with band energies, 2 runs (12 atoms, 3×3×3 k-mesh): 10 s (bands at 75 k-points) and 17 s (bands at 72 k-points) on 16 vCPUs (AMD EPYC).", "r²SCAN+SOC single point with band energies, 3 runs (12 atoms, 3×3×3 k-mesh): from 34 s (bands at 33 k-points) to 2.5 min (bands at 215 k-points) on 16 vCPUs (AMD EPYC), summing to 4.8 min.", "BoltzTraP2, band interpolation and Boltzmann transport (12 atoms, 11 bands, 385 irreducible k-points): 5 s on 4 vCPUs (Intel Xeon).", "BoltzTraP2, band interpolation and search for valleys (12 atoms, 11 bands, 385 irreducible k-points): 3 s on 4 vCPUs (Intel Xeon).", "Together these used 86 vCPU-minutes."]}}